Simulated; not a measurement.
{"formula": "BaZrF6", "space_group": "R-3m", "property": "relaxed structure and formation energy", "method": {"name": "r²SCAN", "program": "dft", "known_error": "On oxides and halides in our tests, it missed measured formation enthalpies by 0.07 eV per atom and volumes by 1% on average. Its competing phases and elements may have used any of our builds. Put on one zero, their energies agreed within 0.13 meV per atom in nine of ten, but about one magnetic run in fifty ended in another state."}, "notes": ["A learned potential took the relaxation's first steps, and DFT finished it. No distortion of lower symmetry was looked for, except any that an order of spins or orbitals brings, so the crystal may be unstable against one.", "The hull is built from a list of measured and predicted phases of these elements, in the same method. Most of those were relaxed by a learned potential and then loosely by DFT, which in a few left the potential's cell as it was.", "In our tests the cohesive energies of 22 transition metals missed by 0.4 eV per atom on average, and a compound carries its elements' errors in proportion.", "The formation energy is relative to bcc Ba, ω-Zr (lower in r²SCAN than its usual form) and F₂ molecules.", "The gap of a halide in r²SCAN is typically 25 to 35% too narrow, by our tests."], "caution": "Some of these results are doubtful; see the notes after them.", "values": {"formation_energy_eV_per_atom": -4.128, "energy_above_hull_meV_per_atom": 45, "cohesive_energy_eV_per_atom": 5.75, "band_gap_eV": 7.26, "gap_is_direct": false, "least_direct_gap_eV": 7.28, "density_g_per_cm3": 4.58, "volume_Å3_per_atom": 15.52, "magnetic_order": "none", "dimensions_of_bonding": 3, "is_polar": false, "nearest_neighbours_Å": {"Zr–F": 2.01, "Ba–F": 2.78}, "neighbours": {"Ba": "12 F (6 at 2.78 and 6 at 2.98 Å)", "Zr": "6 F at 2.01 Å [ZrF₆ octahedron, angles 85 to 95°]", "F": "1 Zr at 2.01 Å and 2 Ba at 2.78 and 2.98 Å"}, "shortest_distances_of_other_pairs_Å": {"Ba–Zr": 3.78}, "lowest_mixture_of_other_formulas": [{"formula": "Ba2ZrF8", "space_group": "Pnma", "share_of_atoms": 0.688, "formation_energy_eV_per_atom": -4.216, "structure_is_from": "the Materials Project"}, {"formula": "ZrF4", "space_group": "P2_1/c", "share_of_atoms": 0.312, "formation_energy_eV_per_atom": -4.045, "structure_is_from": "the Materials Project"}], "energy_above_that_mixture_meV_per_atom": 35}, "measured": ["Measured on BaZrF6 (Cmme): volume 15.02 Å³/atom (293 K, diffraction)."], "structure": {"cell": {"a": 7.546, "c": 7.553}, "sites": [["Ba", "3a", 0, 0, 0], ["Zr", "3b", 0, 0, 0.5], ["F", "18h", 0.1207, 0.8793, 0.6655]], "relaxed_in": "r²SCAN", "before_relaxation": {"source": "a calculated one from the Alexandria database", "space_group": "R-3m", "cell": {"a": 7.672, "c": 7.704}, "sites": [["Ba", "3a", 0, 0, 0], ["Zr", "3b", 0, 0, 0.5], ["F", "18h", 0.1206, 0.8794, 0.6642]]}}, "notes_on_the_results": {"notes": ["Through its 12 F, Ba shares faces with 2 Zr, edges with 6 Ba, and corners with 6 Zr. Through its 6 F, Zr shares faces with 2 Ba, and corners with 6 Ba.", "The crystal lies 45 meV per atom above another structure of this formula, a measured one (COD 2106543) in space group P2_1/c. That structure has a formation energy of −4.173 eV per atom and 14.2 Å³ per atom, and is listed with 32 atoms in its primitive cell. On its own mesh of k-points, that structure's gap is 7.3 eV in r²SCAN.", "The relaxed crystal is itself among the listed phases, one built by analogy with a form of BaTiF₆.", "No moments survive from a start with parallel spins.", "The band gap is indirect, from Γ to the zone-boundary point k = (0.5, 0.5, 0). The least direct gap lies at Γ. Here k is in the reciprocal axes of the conventional cell."]}, "run_times": {"relaxation_and_ground_state": ["The learned potential PET-MAD, first guess at the structure, which DFT may not use (8 atoms): 10 s on 4 vCPUs (AMD EPYC).", "r²SCAN single point, 2 runs (8 atoms): 6 s (108 k-points, spin-polarised) and 7 s (320 k-points) on 4 vCPUs (Intel Xeon).", "r²SCAN relaxation (8 atoms, 108 k-points, 5 steps): 7 s on 4 vCPUs (Intel Xeon).", "r²SCAN single point with band energies, 2 runs (8 atoms, 108 k-points): 5 s (bands at 21 k-points) and 10 s (bands at 65 k-points) on 4 vCPUs.", "Together these used 3.0 vCPU-minutes."]}}